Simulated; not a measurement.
{"formula": "Ag6SeSF2", "space_group": "P1", "property": "infrared spectrum", "method": {"name": "r²SCAN, from the harmonic vibrations at Γ and the Born charges", "program": "dft", "known_error": "In our tests of r²SCAN on 200 measured infrared and Raman lines of 41 crystals, half of the frequencies were within 1.6% and nine in ten within 7%, soft ones worst, but no intensity was compared with a measurement."}, "notes": ["By symmetry, the optical modes are 27A, seen in both Raman and infrared spectra.", "Only a few kinds of bond are examined in naming a mode's motion, so it may also stretch others.", "The lines are at their harmonic, transverse frequencies. Stability away from Γ wasn't calculated. Intensities are areas, averaged over directions and for a mole of the formula as it's written. A relative one has the largest as 100. Only the main shares of the kinetic energy are given.", "The remaining notes are on the crystal's structure and ground state.", "r²SCAN puts Cu's and Ag's filled d levels too high, so such a compound's gap is typically 0.6 to 1.1 eV too narrow, and can close."], "structure": {"cell": {"a": 6.123, "b": 6.396, "c": 6.385, "alpha": 61.15, "beta": 64.39, "gamma": 62.47}, "sites": [["Ag", "1a", 0, 0, 0], ["Ag", "1a", 0.0258, 0.6277, 0.8346], ["Ag", "1a", 0.0957, 0.4034, 0.5078], ["Ag", "1a", 0.3201, 0.8047, 0.3064], ["Ag", "1a", 0.5473, 0.837, 0.6215], ["Ag", "1a", 0.6477, 0.2969, 0.3427], ["Se", "1a", 0.3668, 0.1815, 0.8189], ["S", "1a", 0.7907, 0.6831, 0.2613], ["F", "1a", 0.6752, 0.4451, 0.9342], ["F", "1a", 1.0003, 0.0489, 0.5359]], "relaxed_in": "r²SCAN", "starting_structure": "a calculated one from the Alexandria database"}, "values": {"infrared_active_lines": 27, "strongest_line_cm-1": 260, "its_intensity_km_per_mol": 221, "total_intensity_km_per_mol": 1469, "highest_polar_longitudinal_frequency_cm-1": 303, "lines": [{"frequency_cm-1": 33, "symmetry": "A", "relative_intensity": 5, "raman_active": true, "kinetic_energy": "Ag 91%"}, {"frequency_cm-1": 38, "symmetry": "A", "relative_intensity": 0, "raman_active": true, "kinetic_energy": "Ag 96%"}, {"frequency_cm-1": 45, "symmetry": "A", "relative_intensity": 6, "raman_active": true, "kinetic_energy": "Ag 91%"}, {"frequency_cm-1": 52, "symmetry": "A", "relative_intensity": 0, "raman_active": true, "kinetic_energy": "Ag 90%"}, {"frequency_cm-1": 54, "symmetry": "A", "relative_intensity": 0, "raman_active": true, "kinetic_energy": "Ag 92%"}, {"frequency_cm-1": 61, "symmetry": "A", "relative_intensity": 9, "raman_active": true, "kinetic_energy": "Ag 91%"}, {"frequency_cm-1": 71, "symmetry": "A", "relative_intensity": 7, "raman_active": true, "kinetic_energy": "Ag 87%"}, {"frequency_cm-1": 74, "symmetry": "A", "relative_intensity": 8, "raman_active": true, "kinetic_energy": "Ag 87%"}, {"frequency_cm-1": 77, "symmetry": "A", "relative_intensity": 8, "raman_active": true, "kinetic_energy": "Ag 84%"}, {"frequency_cm-1": 85, "symmetry": "A", "relative_intensity": 1, "raman_active": true, "kinetic_energy": "Ag 84%"}, {"frequency_cm-1": 94, "symmetry": "A", "relative_intensity": 3, "raman_active": true, "kinetic_energy": "Ag 87%"}, {"frequency_cm-1": 103, "symmetry": "A", "relative_intensity": 19, "raman_active": true, "kinetic_energy": "Ag 82%, F 16%"}, {"frequency_cm-1": 104, "symmetry": "A", "relative_intensity": 12, "raman_active": true, "kinetic_energy": "Ag 64%, Se 24%"}, {"frequency_cm-1": 107, "symmetry": "A", "relative_intensity": 30, "raman_active": true, "kinetic_energy": "Ag 72%, F 16%"}, {"frequency_cm-1": 120, "symmetry": "A", "relative_intensity": 0, "raman_active": true, "kinetic_energy": "Ag 91%"}, {"frequency_cm-1": 133, "symmetry": "A", "relative_intensity": 51, "raman_active": true, "kinetic_energy": "F 56%, Ag 31%", "motion": "stretches Ag–F"}, {"frequency_cm-1": 159, "symmetry": "A", "relative_intensity": 28, "raman_active": true, "kinetic_energy": "F 55%, Ag 22%, Se 18%", "motion": "stretches Ag–F"}, {"frequency_cm-1": 159, "symmetry": "A", "relative_intensity": 32, "raman_active": true, "kinetic_energy": "F 68%, Ag 19%", "motion": "stretches Ag–F"}, {"frequency_cm-1": 165, "symmetry": "A", "relative_intensity": 7, "raman_active": true, "kinetic_energy": "Se 51%, Ag 27%, F 15%"}, {"frequency_cm-1": 175, "symmetry": "A", "relative_intensity": 69, "raman_active": true, "kinetic_energy": "F 61%, Ag 26%", "motion": "stretches Ag–F"}, {"frequency_cm-1": 179, "symmetry": "A", "relative_intensity": 54, "raman_active": true, "kinetic_energy": "Se 35%, Ag 31%, F 31%", "motion": "stretches Ag–F"}, {"frequency_cm-1": 195, "symmetry": "A", "relative_intensity": 8, "raman_active": true, "kinetic_energy": "Se 45%, Ag 39%"}, {"frequency_cm-1": 231, "symmetry": "A", "relative_intensity": 61, "raman_active": true, "kinetic_energy": "S 67%, Ag 18%", "motion": "stretches Ag–S"}, {"frequency_cm-1": 260, "symmetry": "A", "relative_intensity": 100, "raman_active": true, "kinetic_energy": "F 72%", "motion": "stretches Ag–F"}, {"frequency_cm-1": 278, "symmetry": "A", "relative_intensity": 74, "raman_active": true, "kinetic_energy": "F 48%, S 39%", "motion": "stretches Ag–F and Ag–S"}, {"frequency_cm-1": 293, "symmetry": "A", "relative_intensity": 60, "raman_active": true, "kinetic_energy": "S 72%, Ag 16%", "motion": "stretches Ag–S"}, {"frequency_cm-1": 294, "symmetry": "A", "relative_intensity": 12, "raman_active": true, "kinetic_energy": "S 49%, F 39%", "motion": "stretches Ag–S and Ag–F"}]}, "ground_state": {"method": "r²SCAN", "program": "dft", "energy_above_hull_meV_per_atom": 17, "magnetic_order": "none"}, "notes_on_the_results": {"notes": ["The Born charges, as means over directions and each element's atoms, are 1.05 for Ag, −1.13 for Se, −1.67 for S and −1.73 for F. A line's dipole needn't follow from the mean Born charges, since their principal values run from 0.34 to 1.56 for Ag, from −1.53 to −0.75 for Se and from −2.15 to −1.29 for F."]}, "run_times": {"this_property": ["r²SCAN DFPT Γ-point phonons, permittivity and Born charges with their ground state (10 atoms, 5×5×5 k-mesh, further k-points of its own for the field's response): 5.0 min on 16 vCPUs (Intel Xeon)."]}}